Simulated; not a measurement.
{"film": "Ru", "face": "Ru(10-11)", "precursor": "Ru(C6H6)(chd)", "co_reactants": ["O2", "H2"], "abbreviations": {"chd": "1,3-cyclohexadiene, C6H8", "C6H6": "benzene, C6H6"}, "about": "A calculated cycle of thermal atomic layer deposition (ALD), in growth on one face of the film itself, so it says nothing of nucleation on another material. Its values are calculated, and use a measurement only where they say so. The precursor and the process may never have been tried, and volatility wasn't calculated. * marks an adsorbed species, (g) a gas and (s) a solid. Formulas show which atoms are joined, and no multiple bonds.", "caveat": "In rev-vdW-DF2's tests of this slab with Cl, CO and an adatom, a finer k-mesh than the energies' moved an energy of adsorption by up to 0.02 eV (1.0%), a wider cell (where the site was the same) by 0.008 eV (0.4%), and more held layers by 0.09 eV (4.8%), where the percentages are of those energies' mean size.", "series": ["Thermal ALD on Ru(10-11) with O2 and then H2, in which the metal's precursor changes", "Thermal ALD on Ru(10-11) from Ru(C6H6)(chd), in which the co-reactant changes", "Thermal ALD from Ru(C6H6)(chd) and O2 and then H2, in which the film or its face changes"], "conditions": "Ru(C6H6)(chd) at 10 Pa for 2 s, then O2 at 100 Pa for 10 s, then H2 at 100 Pa for 10 s, each followed by 5 s in vacuum.", "method": {"slab": "The slab was cut from the crystal at rev-vdW-DF2's lattice (a = 2.711, c = 4.276 Å), and is 6.5 Å thick, with its lowest 50% of atoms held. In rev-vdW-DF2 its surface energy is 10% above that of the lowest face that was tried, (0001).", "dft": "Plane-wave PAW DFT in our DFT code. Each adsorbed fragment and each step was calculated alone on a slab about 11 to 14 Å wide. Learned potentials proposed poses and paths, and rev-vdW-DF2 gave the structures and the adsorbates' harmonic vibrations. r²SCAN+rVV10, optB88-vdW and RPBE are single points on those. optB88-vdW is close kin to rev-vdW-DF2, so their agreement shows little. RPBE has no dispersion, and can leave a molecule unbound on those structures, which acts as a false barrier to its landing, so its kinetics means little for bulky precursors.", "network": "The steps were listed by rule: the loss of each ligand, the scissions of small fragments, chosen transfers of H and of ligands, and the ways to volatile products. A step outside that list may be faster. A metal complex or silane that any of our cycles doses is taken only in the pose in which it lands, even where a step makes it on the face. Some have a form that is lower by 0.2 to about 2 eV, so such a step can be far too slow. A larger ligand breaks down only by the one or two routes that a rough search with the learned potential PET-MAD found easiest, and takes H in one order. That choice matters: for one Ru precursor, adding other cycles' carbon fragments cut the growth 7 to 600 times, and the precursor's own deposition thousands of times.", "rates": "Harmonic transition-state theory, on the adsorbates' own modes less a saddle's lowest, with those under 50 cm⁻¹ raised to that, and ideal gases with their full entropy. There's no tunnelling, and equivalent paths count once. Diffusion and a molecule's landing in its adsorbed state are assumed to have no barrier. An atom joins or leaves a solid, with no barrier, as a bare adatom. On a flat face a lone one usually lies well above the solid, so the last ligand may leave more easily at a real step or island. A metal atom can also do so with one of the face's O, as at a kink, and in a further run with one halogen. Either can give etching, which may or may not be real. Where DFT's layers of a compound film's own elements, or of Al or Zn, gather into islands, atoms also pass straight between those and the solids, which can speed etching as well as growth, though a step's values are a lone adatom's. Other atoms first have to leave theirs.", "simulation": "Our own mean-field rate equations, with 15 sites a nm² and nothing fitted to measurements, ran from the clean face for up to 100 cycles. Residues can go on building up for thousands, so even a growth that isn't marked as still changing may later fall, or stop. By-products never return, one with a metal, Si or B but no C or H leaves no faster than its vapour pressure in that functional allows (where it isn't also a reactant, and the calculated solids and 100 Pa of O2 can make it up; RPBE's is often many powers of ten above the others', and can give false etching), and the face keeps its structure. In a cycle, residues stay on top and block the face, and a solid that their chemical potentials favour is only noted. The precursor was also run by itself, on the steps that all its cycles on this face share, and once more with its metal's carbides, nitrides, oxides and phosphides free to grow and one atomic layer of the film within reach. Any carbon of its own can also become graphite, with no barrier, in a third such run, and in no other. In those three its own O, and its N except on a nitride, are crowded as its other fragments are. No other solid has a surface of its own, so the model can miss the growth of an oxide that ends a real window. The cycles ended sooner only where they repeated exactly, or were very slow to integrate. Any others are marked as still changing if their deposit varied by over 5% plus 0.005 atoms a nm² in the last 30, unless they swing. A swing's mean can depend on the time steps. Bare foreign adatoms that are under 1e-20 a site name no solid, unless the face also holds islands of them, or bare carbon chains.", "crowding": "A fragment's binding weakens as in DFT's layers of it, or of one with the same two or more atoms other than H, and steeply beyond the densest, which a small cell can make too sharp for a large ligand. Any other, and NH3, is raised by the layer's spreading pressure times its van der Waals footprint, and if it's volatile by at most its binding. Any attraction in DFT's layers is left out, unless single atoms gather into islands. A gas with a calculated vapour pressure counts as volatile above 1e-4 Pa, a sharp switch that can itself start or stop the growth. Only this cycle's own layers lend their curves, so another cycle on this face may crowd the same fragment differently. A molecule that may lie on top of the layer takes almost no room, so one that evaporates slowly can pile up past a layer. A metal complex's saddle is raised as its reactants are, and any other by the mean of its two sides. There are no hydrogen bonds between unlike species, so NH3 and H2O are hindered too much. In 5678 of our rev-vdW-DF2 calculations of a fragment or a saddle in a layer of another, made after this rule was chosen, the mean rise was 0.52 eV, and 0.80 eV by this rule, whose mean error was 0.50 eV (77% of the rises' mean size). 40% of those layers were of O, CO, Cl or F, and 75% on pure metals. A full layer can jam, since a step's products need their whole size in it, which can give a false lack of growth. Growth can be very sensitive to those sizes: making one residue 7% smaller cut one cycle's a hundredfold, and giving fragments that differ only in H their own sizes, in place of one, moved some onsets by over 200 K, in several functionals alike. The model also assumes that H crowds only H, that bare metal atoms crowd only each other, that a co-reactant's own O, N, halogen, Si, B, Al or Zn species crowd only each other (but for O beside a halide or oxide precursor), and that all the rest crowd each other. In DFT's layers those groups do crowd each other. The assumption stands in for a real layer's defects and for reactions on top of it, so the groups' amounts can add up to more than a real face holds. One further run has a single group. Where a layer was calculated in two cells, and its lone fragment binds more strongly in the wider one than in the narrower, that gain is left out, as is any smaller repulsion. Here an adsorbed metal atom with two or more O and nothing else is crowded as those O are, since by its footprint it would take the place of a layer of O. DFT's few cells of such oxides among O crowd them less than that, so their escape may be underestimated."}, "checks_against_measurements": ["This model missed our pass mark against published processes (70% of each outcome right, and temperatures within 50 K, better than guessing their median and 75% in order). So did an earlier version, whose cases guided its changes. It ran at its own doses, on flat faces, and is fitted to no case, but wasn't built blind to any. Growth counted, self-limited or not, at any temperature that the paper tried, unless one foreign solid stayed favoured. The figures are rev-vdW-DF2's. Its new cases are too few for a pass. Of 6 processes that grew the metal, it grew it in 3, but all of those are just old cases with one more dose. In 6 that grew an oxide or a nitride, it grew no metal, but nothing else either. For 7 precursors, its temperatures of decomposition were a mean 219 K from the published ones (42% of the absolute temperature; +162 K with its sign), or 120 K (23%; +40 K) if their carbon can become graphite, against 85 K for guessing their median. Many of the published ones are only upper bounds, and one is disputed. On the old cases, which are no test of the changes, it grew the metal in 19 of the 24 that did (RPBE in 4, and rev-vdW-DF2 in 2 if every adsorbate crowds every other), and wrongly in 3 of the 11 that didn't. It was off by 78 K (16%; +58 K) in 18 lowest reported temperatures of growth, against 47 K for guessing, and by 267 K (50%; +255 K) in 8 of decomposition, or 126 K (24%; +37 K) with graphite, against 86 K. Temperatures outside 50 to 650 °C count as those ends, and without graphite 9 of the 15 precursors didn't decompose below 650 °C. Most of the processes that grew the metal burn the ligands of Ru, Rh or Ir, and none confirms the model's growth from a chloride, or of a silicide or an aluminide.", "The model also missed our pass mark on published processes for Co, Cu, Ni, Pt, W and four nitrides, with no silicide or aluminide among them. They were listed beforehand, but the model was then changed after runs on closely related cycles, and a few weren't calculated. In rev-vdW-DF2 it grew the metal in 13 of 15 that did (7 if every adsorbate crowds every other, and 4 in RPBE), though two of those were only a Cu precursor's own decomposition. The count stayed at 13 until more of nitrogen's steps were added, which made it 14, but that came after these results had been seen, so the gain is no test. It grew the metal in just 2 of 12 more that had been set aside as poorer tests. It grew a conducting nitride in 2 of 10 that did, and only from 450 °C. Of 28 that gave an oxide, another nitride or nothing, it wrongly grew the conductor in 11 (4 with that crowding), and nothing in 14. With O₂ or O₃ as the only co-reactant, all 12 processes of Co, Cu, Ni and W really gave oxides, but it gave the metal in 7. It was off by a mean 122 K (23% of the absolute temperature; +89 K with its sign) in 11 lowest reported temperatures of growth, most of all on the nitrides, against 79 K for guessing their median. In 11 temperatures of decomposition, many only bounds and none on Cu or Ni, it was off by 264 K (51%; +264 K), or 135 K (26%; +84 K) with graphite, against 66 K. Those figures count as 650 °C the 2 that didn't grow below that, and the 7 that didn't decompose (1 with graphite).", "Against the tabulated enthalpies of 26 whole reactions of 12 precursors (halides, carbonyls and RuO₄), for each molecule of precursor, the mean absolute error was 1.57 eV (47% of the mean size) in rev-vdW-DF2, 1.59 (47%) in r²SCAN+rVV10, 1.94 (57%) in optB88-vdW and 1.76 (52%) in RPBE. Every one was too far uphill in every method, so the methods' spread doesn't show this error. VASP repeated three of them in all but RPBE, and was a further 0.05 to 0.36 eV uphill (2% to 13% of the error). In rev-vdW-DF2, 93 differences between them of over 0.3 eV (5.1 on average) were 15% off, and 95% had the right sign. So rev-vdW-DF2 missed our pass mark (0.5 eV and 15%). For 3 that burn two precursors' ligands, the mean absolute error was 5.53 eV (8.9% of the mean size) in rev-vdW-DF2, 4.46 (7.1%) in r²SCAN+rVV10, 5.67 (9.1%) in optB88-vdW and 4.88 (7.8%) in RPBE. So rev-vdW-DF2 missed our pass mark (the same).", "Against 15 barriers of small molecules on Ru, Rh, Ir and NiAl, derived from measurements (three are those of functionals that match molecular beams, one of them RPBE), the mean absolute error was 0.41 eV (46% of the mean size) in rev-vdW-DF2, 0.50 (55%) in r²SCAN+rVV10, 0.35 (39%) in optB88-vdW and 0.16 (18%) in RPBE. On average rev-vdW-DF2 put the 7 from the gas 0.56 eV (77%) too low, the 5 splittings on the surface 0.29 eV (31%) too low and the 3 recombinations 0.28 eV (22%) too high. In rev-vdW-DF2, 29 differences between them of over 0.2 eV (0.87 on average) were 58% off, and 86% had the right sign. So rev-vdW-DF2 missed our pass mark (0.2 eV and 25%, with differences under 50% off and 85% right in sign). RPBE met it. Trends between faces are barely tested. No measured case had a halogen, a precursor or a large ligand, or was on Mo or a silicide.", "Against 9 binding energies of H, O and small molecules on Ru, Rh and Ir, derived from measurements, the mean absolute error was 0.33 eV (29% of the mean size) in rev-vdW-DF2, 0.49 (43%) in r²SCAN+rVV10, 0.33 (29%) in optB88-vdW and 0.29 (25%) in RPBE. In rev-vdW-DF2, all of them were too strong. RPBE's error is mostly that of NH₃ and two alkanes, which it binds too weakly or not at all. In rev-vdW-DF2, 7 differences between them of over 0.2 eV (0.61 on average) were 25% off, and 100% had the right sign. So rev-vdW-DF2 missed our pass mark (0.2 eV and 25%, with differences under 50% off and 85% right in sign). Trends between faces are barely tested. No measured case had a halogen, a precursor or a large ligand, or was on Mo or a compound."], "this_network": {"fragments": 94, "steps": {"with a saddle": 159, "with no saddle on their lowest proposed path": 1, "with an estimated top": 6}, "layers": 12}, "how_steps_are_given": "Each functional's list is the reaction energy and the barrier (electronic, in eV), and log10 of the rate constant per second at 200, 300 and 400 °C. All are for the bare face, and count from reactants that lie apart, so crowding changes them. A rate is the constant times each reactant's coverage, and a landing's is for one site at its dose's pressure. The bonds and the prefactor are rev-vdW-DF2's, and the prefactor goes with the electronic barrier at 300 °C. The lists of fastest steps rank only scissions, chosen transfers and desorption, and not additions or most other reverse steps, which may be faster.", "cycle": {"simulation": "rev-vdW-DF2's at 300 °C", "outcome": "self-limited growth", "its last cycle's balance for each Ru atom, to two figures, without traces but with side reactions, which an endless supply of gas can make huge": "Ru(C6H6)(chd)(g) + 3.5 H2(g) + 16 O2(g) → Ru(s) + 0.096 C6H6(g) + 11 CO2(g) + 0.045 CO(g) + 10 H2O(g)", "route": "One closed route along that cycle's net flows, for one unit of Ru. Others run beside it, so its net reaction needn't be the balance. On balance this route takes up no H2.", "net": {"reaction": "Ru(C6H6)(chd)(g) + 31/2 O2(g) → Ru(s) + 12 CO2(g) + 7 H2O(g)", "electronic energy, and free energy at 200, 300 and 400 °C with each gas at 1 bar, in eV": {"rev-vdW-DF2": [-65.15, -66.23, -66.54, -66.86], "r²SCAN+rVV10": [-64.53, -65.61, -65.93, -66.25], "optB88-vdW": [-65.2, -66.28, -66.6, -66.92], "RPBE": [-64.29, -65.37, -65.68, -66.0]}, "agreement": "The functionals agree on the sign at 300 °C, where they differ by up to 0.92 eV, or 1% of its mean size.", "by_other_methods": {"about": "Enthalpy at 298 K, partly from measurement. The gases and the solid's free atoms are in each method, in Gaussians, with rev-vdW-DF2's vibrations. The atoms condense by their elements' measured enthalpies of sublimation (CRC Handbook, 2000), and a compound forms from its elements in rev-vdW-DF2. It has no spin–orbit coupling, whose lowering of a heavy atom would put deposition further downhill. No rate or simulation uses it. Against the tabulated enthalpies of 12 reductions of gaseous halides and oxides by H₂, the mean absolute error was 0.46 eV (20% of the mean size) in ωB97M-V, 0.55 (23%) in ωB97M(2) and 0.35 (15%) in CCSD(T). So ωB97M-V missed our pass mark (0.5 eV and 15%). On the 26 reactions by which the slabs' methods were checked, the mean absolute error was 0.72 eV (21% of the mean size) in ωB97M-V, 0.85 (25%) in ωB97M(2) and 0.32 (9.4%) in CCSD(T). On the 3 that burn ligands, the mean absolute error was 1.68 eV (2.7% of the mean size) in ωB97M-V, 1.68 (2.7%) in ωB97M(2) and 0.32 (2.1%) in CCSD(T) (on the 1 that gave a value). No scored case had Rh or Ir.", "enthalpy_at_25_°C_eV": {"CCSD(T)": -68.76, "ωB97M-V": -68.07, "ωB97M(2)": -67.51}}}, "doses": [{"dose": "Ru(C6H6)(chd)", "sum": "Ru(C6H6)(chd)(g) → Ru(s) + 2 CCHCHCCHC* + 4 H2(g)", "steps": [{"step": "Ru(C6H6)(chd)(g) → Ru(C6H6)(chd)*", "rev-vdW-DF2": [-1.96, 0.0, 3.7, 3.7, 3.6], "r²SCAN+rVV10": [-2.35, 0.0, 3.7, 3.7, 3.6], "optB88-vdW": [-1.88, 0.0, 3.7, 3.7, 3.6], "RPBE": [-0.14, 0.0, -0.2, -0.3, -0.4]}, {"step": "Ru(C6H6)(chd)* → Ru(cyclo[CCHCHCHCHCH])(chd)* + H*", "rev-vdW-DF2": [-3.16, 0.55, 9.6, 10.3, 10.8], "r²SCAN+rVV10": [-3.43, 0.55, 9.6, 10.3, 10.9], "optB88-vdW": [-3.02, 0.7, 8.1, 9.1, 9.8], "RPBE": [-2.12, 0.9, 5.9, 7.2, 8.2], "bonds_at_the_saddle": "C–H 1.58 Å", "log10_prefactor": 15.2}, {"step": "Ru(cyclo[CCHCHCHCHCH])(chd)* → Ru(chd)* + cyclo[CCHCHCHCHCH]*", "rev-vdW-DF2": [-0.2, 0.66, 6.4, 7.6, 8.4], "r²SCAN+rVV10": [-0.26, 0.72, 5.7, 7.0, 8.0], "optB88-vdW": [-0.17, 0.65, 6.5, 7.7, 8.6], "RPBE": [-0.03, 0.63, 6.7, 7.9, 8.7], "bonds_at_the_saddle": "Ru–C 2.44 Å", "log10_prefactor": 13.4}, {"step": "Ru(chd)* → Ru(cyclo[CH2CHCHCHCHCH])* + H*", "rev-vdW-DF2": [-0.67, 8.3, 9.2, 9.9], "r²SCAN+rVV10": [-0.79, 0.66, 7.3, 8.4, 9.2], "optB88-vdW": [-0.51, 0.62, 7.7, 8.8, 9.5], "RPBE": [-0.35, 0.26, 11.5, 11.9, 12.2], "bonds_at_the_saddle": "C–H 1.48 Å", "log10_prefactor": 14.2}, {"step": "Ru(cyclo[CH2CHCHCHCHCH])* → Ru* + cyclo[CH2CHCHCHCHCH]*", "rev-vdW-DF2": [-0.18, 0.59, 6.9, 7.9, 8.7], "r²SCAN+rVV10": [-0.14, 0.68, 5.9, 7.2, 8.0], "optB88-vdW": [-0.2, 0.61, 6.7, 7.8, 8.6], "RPBE": [-0.13, 0.77, 4.9, 6.4, 7.4], "bonds_at_the_saddle": "Ru–C 3.32 Å", "log10_prefactor": 13.1}, {"step": "cyclo[CH2CHCHCHCHCH]* → C6H6* + H*", "rev-vdW-DF2": [-0.8, 0.26, 10.2, 10.6, 10.9], "r²SCAN+rVV10": [-0.92, 0.22, 10.6, 10.9, 11.1], "optB88-vdW": [-0.66, 0.37, 9.1, 9.7, 10.1], "RPBE": [-0.6, 0.42, 8.5, 9.2, 9.6], "bonds_at_the_saddle": "C–H 1.16 Å", "log10_prefactor": 12.9}, {"step": "C6H6* → cyclo[CCHCHCHCHCH]* + H*", "rev-vdW-DF2": [-0.06, 8.3, 9.2, 9.8], "r²SCAN+rVV10": [-0.11, 0.6, 8.0, 8.9, 9.6], "optB88-vdW": [-0.01, 0.61, 7.9, 8.8, 9.5], "RPBE": [-0.03, 0.61, 8.0, 8.9, 9.5], "bonds_at_the_saddle": "C–H 1.63 Å", "log10_prefactor": 14.2}, {"step": "cyclo[CCHCHCHCHCH]* → cyclo[CCCHCHCHCH]* + H*", "times": "2", "rev-vdW-DF2": [-0.23, 0.48, 9.3, 10.0, 10.5], "r²SCAN+rVV10": [-0.28, 0.5, 9.0, 9.8, 10.3], "optB88-vdW": [-0.19, 0.51, 9.0, 9.8, 10.3], "RPBE": [-0.21, 0.5, 9.1, 9.8, 10.4], "bonds_at_the_saddle": "C–H 1.63 Å", "log10_prefactor": 14.2}, {"step": "cyclo[CCCHCHCHCH]* → CCHCHCHCHC*", "times": "2", "rev-vdW-DF2": [-0.62, 1.28, 0.5, 2.8, 4.4], "r²SCAN+rVV10": [-0.77, 1.32, 0.1, 2.5, 4.1], "optB88-vdW": [-0.43, 1.34, -0.1, 2.3, 4.0], "RPBE": [-0.54, 1.31, 0.2, 2.6, 4.2], "bonds_at_the_saddle": "C–C 1.86 Å", "log10_prefactor": 14.1}, {"step": "CCHCHCHCHC* → CCHCHCCHC* + H*", "times": "2", "rev-vdW-DF2": [-0.48, 0.25, 11.5, 11.8, 12.0], "r²SCAN+rVV10": [-0.53, 0.26, 11.4, 11.7, 12.0], "optB88-vdW": [-0.44, 0.28, 11.1, 11.5, 11.8], "RPBE": [-0.46, 0.27, 11.3, 11.7, 11.9], "bonds_at_the_saddle": "C–H 1.56 Å", "log10_prefactor": 14.0}, {"step": "2 H* → H2*, with no saddle by assumption", "times": "4", "note": "Many starts of H2* fell apart as they relaxed on the learned potential PET-MAD, so the simulation lets it split and rejoin with no saddle, beside any path that has one. DFT didn't test that.", "reaction_energy_eV": {"rev-vdW-DF2": 0.81, "r²SCAN+rVV10": 0.92, "optB88-vdW": 0.74, "RPBE": 0.74}}, {"step": "H2* → H2(g)", "times": "4", "rev-vdW-DF2": [0.53, 0.53, 9.0, 9.9, 10.5], "r²SCAN+rVV10": [0.68, 0.68, 7.4, 8.6, 9.4], "optB88-vdW": [0.47, 0.47, 9.6, 10.4, 10.9], "RPBE": [0.32, 0.32, 11.3, 11.8, 12.1], "log10_prefactor": 14.6}, {"step": "Ru* → Ru(s)", "reaction_energy_eV": {"rev-vdW-DF2": -0.82, "r²SCAN+rVV10": -0.86, "optB88-vdW": -0.75, "RPBE": -0.7}}]}, {"dose": "O2", "sum": "2 CCHCHCCHC* + 31/2 O2(g) → 12 CO2(g) + 3 H2O(g) + 4 O*", "steps": [{"step": "CCHCHCCHC* → CHCCHCHC* + C*", "times": "2", "rev-vdW-DF2": [-0.06, 1.31, -0.1, 2.3, 4.0], "r²SCAN+rVV10": [-0.14, 1.35, -0.5, 2.0, 3.7], "optB88-vdW": [0.0, 1.32, -0.2, 2.2, 3.9], "RPBE": [-0.02, 1.3, 0.0, 2.4, 4.1], "bonds_at_the_saddle": "C–C 1.96 Å", "log10_prefactor": 13.9}, {"step": "CHCCHCHC* → CCHCHC* + CH*", "times": "2", "rev-vdW-DF2": [-1.01, 7.2, 8.2, 9.0], "r²SCAN+rVV10": [-1.15, 0.56, 7.3, 8.3, 9.0], "optB88-vdW": [-0.9, 0.65, 6.3, 7.5, 8.3], "RPBE": [-0.92, 0.62, 6.7, 7.8, 8.5], "bonds_at_the_saddle": "C–C 1.89 Å", "log10_prefactor": 13.2}, {"step": "CCHCHC* → 2 CHC*", "times": "2", "rev-vdW-DF2": [0.2, 1.47, -1.1, 1.5, 3.4], "r²SCAN+rVV10": [0.11, 1.52, -1.6, 1.1, 3.0], "optB88-vdW": [0.28, 1.5, -1.4, 1.2, 3.1], "RPBE": [0.21, 1.53, -1.7, 1.0, 2.9], "bonds_at_the_saddle": "C–C 2.02 Å", "log10_prefactor": 14.5}, {"step": "O2(g) → O2*", "times": "31/2", "rev-vdW-DF2": [-2.42, 0.0, 5.2, 5.1, 5.1], "r²SCAN+rVV10": [-2.37, 0.0, 5.2, 5.1, 5.1], "optB88-vdW": [-2.47, 0.0, 5.2, 5.1, 5.1], "RPBE": [-1.76, 0.0, 5.2, 5.1, 5.1]}, {"step": "CHC* → CH* + C*", "times": "4", "rev-vdW-DF2": [-1.05, 0.52, 7.7, 8.6, 9.2], "r²SCAN+rVV10": [-1.2, 0.52, 7.7, 8.6, 9.2], "optB88-vdW": [-0.97, 0.58, 7.0, 8.1, 8.8], "RPBE": [-0.96, 0.55, 7.3, 8.3, 9.0], "bonds_at_the_saddle": "C–C 1.92 Å", "log10_prefactor": 13.2}, {"step": "O2* → 2 O*, with no saddle by assumption", "times": "31/2", "note": "Many starts of O2* fell apart as they relaxed on the learned potential PET-MAD, so the simulation lets it split and rejoin with no saddle, beside any path that has one. DFT didn't test that.", "reaction_energy_eV": {"rev-vdW-DF2": -3.86, "r²SCAN+rVV10": -4.11, "optB88-vdW": -3.81, "RPBE": -3.61}}, {"step": "CH* + O* → HCO*", "times": "6", "rev-vdW-DF2": [1.33, 1.9, -7.3, -3.7, -1.2], "r²SCAN+rVV10": [1.44, 2.04, -8.8, -5.0, -2.3], "optB88-vdW": [1.26, 1.81, -6.4, -3.0, -0.6], "RPBE": [1.3, 1.89, -7.3, -3.7, -1.2], "bonds_at_the_saddle": "C–O 1.90 Å", "log10_prefactor": 12.9}, {"step": "HCO* → CO* + H*", "times": "6", "rev-vdW-DF2": [-0.67, 0.53, 9.0, 9.8, 10.4], "r²SCAN+rVV10": [-0.71, 0.48, 9.5, 10.3, 10.8], "optB88-vdW": [-0.6, 0.59, 8.3, 9.2, 9.9], "RPBE": [-0.81, 0.52, 9.1, 9.9, 10.5], "bonds_at_the_saddle": "C–H 1.49 Å", "log10_prefactor": 14.5}, {"step": "C* + O* → CO*", "times": "6", "rev-vdW-DF2": [0.78, 2.29, -10.9, -6.7, -3.7], "r²SCAN+rVV10": [0.95, 2.45, -12.6, -8.1, -4.9], "optB88-vdW": [0.69, 2.28, -10.8, -6.6, -3.6], "RPBE": [0.52, 2.25, -10.5, -6.4, -3.4], "bonds_at_the_saddle": "C–O 1.76 Å", "log10_prefactor": 13.4}, {"step": "CO* + O* → CO2*", "times": "12", "rev-vdW-DF2": [1.28, 1.52, -3.3, -0.5, 1.5], "r²SCAN+rVV10": [1.24, 1.58, -4.0, -1.0, 1.0], "optB88-vdW": [1.27, 1.46, -2.7, 0.1, 2.0], "RPBE": [1.4, 1.51, -3.2, -0.4, 1.6], "bonds_at_the_saddle": "C–O 1.68 Å", "log10_prefactor": 12.9}, {"step": "CO2* → CO2(g)", "times": "12", "rev-vdW-DF2": [0.86, 0.86, 7.4, 9.0, 10.1], "r²SCAN+rVV10": [1.14, 1.14, 4.4, 6.5, 8.0], "optB88-vdW": [0.79, 0.79, 8.1, 9.6, 10.6], "RPBE": [-0.15, 0.0, 13.0, 13.1, 13.1], "log10_prefactor": 16.5}, {"step": "H* + O* → OH*", "times": "6", "rev-vdW-DF2": [0.59, 1.33, -0.3, 2.1, 3.8], "r²SCAN+rVV10": [0.61, 1.43, -1.4, 1.2, 3.0], "optB88-vdW": [0.55, 1.32, -0.2, 2.1, 3.8], "RPBE": [0.6, 1.34, -0.4, 2.0, 3.7], "bonds_at_the_saddle": "O–H 1.35 Å", "log10_prefactor": 13.8}, {"step": "2 OH* → H2O* + O*", "times": "3", "rev-vdW-DF2": [0.23, 0.61, 6.4, 7.5, 8.3], "r²SCAN+rVV10": [0.36, 0.72, 5.2, 6.5, 7.4], "optB88-vdW": [0.21, 0.56, 6.9, 7.9, 8.6], "RPBE": [-0.07, 0.46, 8.0, 8.8, 9.4], "bonds_at_the_saddle": "O–H 1.05 Å, H–O 1.48 Å", "log10_prefactor": 12.8}, {"step": "H2O* → H2O(g)", "times": "3", "rev-vdW-DF2": [0.65, 0.65, 8.6, 9.6, 10.3], "r²SCAN+rVV10": [0.78, 0.78, 7.3, 8.5, 9.4], "optB88-vdW": [0.66, 0.66, 8.5, 9.6, 10.2], "RPBE": [0.26, 0.26, 12.8, 13.1, 13.1], "log10_prefactor": 15.4}]}, {"dose": "H2", "sum": "4 H2(g) + 4 O* → 4 H2O(g)", "steps": [{"step": "H2(g) → H2*", "times": "4", "rev-vdW-DF2": [-0.53, 0.0, 5.8, 5.7, 5.7], "r²SCAN+rVV10": [-0.68, 0.0, 5.8, 5.7, 5.7], "optB88-vdW": [-0.47, 0.0, 5.8, 5.7, 5.7], "RPBE": [-0.32, 0.0, 5.8, 5.7, 5.7]}, {"step": "H2* → 2 H*, with no saddle by assumption", "times": "4", "note": "Many starts of H2* fell apart as they relaxed on the learned potential PET-MAD, so the simulation lets it split and rejoin with no saddle, beside any path that has one. DFT didn't test that.", "reaction_energy_eV": {"rev-vdW-DF2": -0.81, "r²SCAN+rVV10": -0.92, "optB88-vdW": -0.74, "RPBE": -0.74}}, {"step": "H* + O* → OH*", "times": "8", "values": "as above"}, {"step": "2 OH* → H2O* + O*", "times": "4", "values": "as above"}, {"step": "H2O* → H2O(g)", "times": "4", "values": "as above"}]}]}, "competing_reactions": {"fastest_steps_of_each_reactant_and_ligand": {"Ru(C6H6)(chd)*": [{"step": "Ru(C6H6)(chd)* → Ru(cyclo[CCHCHCHCHCH])(chd)* + H*", "values": "as above"}, {"step": "Ru(C6H6)(chd)* → Ru(chd)* + C6H6*", "note": "Its top isn't a converged saddle, but is held where a learned potential's was. In DFT further bonds parted beyond its top.", "rev-vdW-DF2": [-3.29, 0.61, 8.0, 8.8, 9.4], "r²SCAN+rVV10": [-3.58, 0.59, 8.2, 9.0, 9.5], "optB88-vdW": [-3.18, 0.69, 7.0, 8.0, 8.7], "RPBE": [-2.12, 1.07, 3.0, 4.7, 5.9], "log10_prefactor": 14.1}, {"step": "Ru(C6H6)(chd)* → Ru(cyclo[CH2CHCHCHCHCH])(C6H6)* + H*", "rev-vdW-DF2": [-3.57, 0.82, 6.2, 7.4, 8.3], "r²SCAN+rVV10": [-3.92, 0.8, 6.4, 7.6, 8.4], "optB88-vdW": [-3.38, 0.89, 5.4, 6.8, 7.7], "RPBE": [-2.15, 1.04, 3.8, 5.4, 6.6], "bonds_at_the_saddle": "C–H 1.44 Å", "log10_prefactor": 14.6}, {"step": "Ru(C6H6)(chd)* → Ru(C6H6)(chd)(g)", "rev-vdW-DF2": [1.96, 1.96, -2.5, 1.1, 3.5], "r²SCAN+rVV10": [2.35, 2.35, -6.7, -2.4, 0.6], "optB88-vdW": [1.88, 1.88, -1.7, 1.7, 4.1], "RPBE": [0.14, 0.14, 13.0, 13.1, 13.1], "log10_prefactor": 18.3}], "O2*": [{"step": "O2* → 2 O*", "note": "Its lowest proposed path had no saddle. Any further barrier is the height of a pose on that path over the lowest one.", "rev-vdW-DF2": [-3.86, 0.0, 13.0, 13.1, 13.1], "r²SCAN+rVV10": [-4.11, 0.0, 13.0, 13.1, 13.1], "optB88-vdW": [-3.81, 0.0, 13.0, 13.1, 13.1], "RPBE": [-3.61, 0.0, 13.0, 13.1, 13.1], "log10_prefactor": 13.1}, {"step": "O2* → O2(g)", "rev-vdW-DF2": [2.42, 2.42, -9.1, -4.7, -1.7], "r²SCAN+rVV10": [2.37, 2.37, -8.6, -4.3, -1.3], "optB88-vdW": [2.47, 2.47, -9.6, -5.1, -2.0], "RPBE": [1.76, 1.76, -2.1, 1.1, 3.3], "log10_prefactor": 16.6}], "H2*": [{"step": "H2* → 2 H*", "rev-vdW-DF2": [-0.81, 0.03, 13.0, 13.1, 13.1], "r²SCAN+rVV10": [-0.92, 0.02, 13.0, 13.1, 13.1], "optB88-vdW": [-0.74, 0.05, 12.9, 12.9, 12.9], "RPBE": [-0.74, 0.04, 13.0, 13.0, 13.0], "bonds_at_the_saddle": "H–H 1.07 Å", "log10_prefactor": 13.3}, {"step": "H2* → H2(g)", "values": "as above"}], "chd*": [{"step": "chd* → cyclo[CH2CHCHCHCHCH]* + H*", "rev-vdW-DF2": [-0.67, 0.0, 13.0, 13.1, 13.1], "r²SCAN+rVV10": [-0.71, 0.03, 13.0, 13.1, 13.1], "optB88-vdW": [-0.68, 0.0, 13.0, 13.1, 13.1], "RPBE": [-0.65, 0.0, 13.0, 13.1, 13.1], "bonds_at_the_saddle": "C–H 1.39 Å", "log10_prefactor": 13.1}, {"step": "chd* → chd(g)", "rev-vdW-DF2": [2.73, 2.73, -10.9, -5.7, -2.2], "r²SCAN+rVV10": [3.18, 3.18, -15.7, -9.7, -5.5], "optB88-vdW": [2.5, 2.5, -8.4, -3.7, -0.4], "RPBE": [0.89, 0.89, 8.7, 10.4, 11.6], "log10_prefactor": 18.3}], "C6H6*": [{"step": "C6H6* → cyclo[CCHCHCHCHCH]* + H*", "values": "as above"}, {"step": "C6H6* + O* → cyclo[CCHCHCHCHCH]* + OH*", "rev-vdW-DF2": [0.53, 1.51, -1.8, 0.8, 2.6], "r²SCAN+rVV10": [0.5, 1.58, -2.6, 0.1, 2.1], "optB88-vdW": [0.54, 1.55, -2.2, 0.5, 2.3], "RPBE": [1.59, -2.6, 0.1, 2.0], "bonds_at_the_saddle": "C–H 1.44 Å, H–O 1.19 Å", "log10_prefactor": 14.1}, {"step": "C6H6* → C6H6(g)", "rev-vdW-DF2": [2.67, 2.67, -11.5, -6.5, -3.0], "r²SCAN+rVV10": [3.08, 3.08, -15.8, -10.0, -6.0], "optB88-vdW": [2.39, 2.39, -8.5, -4.0, -0.9], "RPBE": [0.83, 0.83, 8.2, 9.7, 10.8], "log10_prefactor": 17.0}]}, "the_precursor_alone": {"about": "One dose and purge of the precursor on the clean face at 400 °C, in rev-vdW-DF2's simulation.", "gases_given_off_less_taken_up_per_nm2": {"H2(g)": 5.9, "Ru(C6H6)(chd)(g)": -1.5, "C6H6(g)": 0.31}, "left_on_each_nm2": {"CCHCHC*": 4.0, "C*": 0.49, "C2*": 0.16}, "one_of_its_routes": "Ru(C6H6)(chd)(g) → Ru(s) + 3 CCHCHC* + 4 H2(g)", "steps": [{"step": "Ru(C6H6)(chd)(g) → Ru(C6H6)(chd)*", "values": "as above"}, {"step": "Ru(C6H6)(chd)* → Ru(cyclo[CCHCHCHCHCH])(chd)* + H*", "values": "as above"}, {"step": "Ru(cyclo[CCHCHCHCHCH])(chd)* → Ru(chd)* + cyclo[CCHCHCHCHCH]*", "values": "as above"}, {"step": "Ru(chd)* → Ru(cyclo[CH2CHCHCHCHCH])* + H*", "values": "as above"}, {"step": "Ru(cyclo[CH2CHCHCHCHCH])* → Ru* + cyclo[CH2CHCHCHCHCH]*", "values": "as above"}, {"step": "cyclo[CH2CHCHCHCHCH]* → C6H6* + H*", "values": "as above"}, {"step": "C6H6* → cyclo[CCHCHCHCHCH]* + H*", "values": "as above"}, {"step": "cyclo[CCHCHCHCHCH]* → cyclo[CCCHCHCHCH]* + H*", "times": "2", "values": "as above"}, {"step": "cyclo[CCCHCHCHCH]* → CCHCHCHCHC*", "times": "2", "values": "as above"}, {"step": "CCHCHCHCHC* → CCHCHCCHC* + H*", "times": "2", "values": "as above"}, {"step": "CCHCHCCHC* → CHCCHCHC* + C*", "times": "2", "values": "as above"}, {"step": "CHCCHCHC* → CCHCHC* + CH*", "times": "2", "values": "as above"}, {"step": "CH* + C* → CHC*", "times": "2", "rev-vdW-DF2": [1.05, 1.58, -3.8, -0.8, 1.3], "r²SCAN+rVV10": [1.2, 1.72, -5.2, -2.0, 0.2], "optB88-vdW": [0.97, 1.55, -3.5, -0.6, 1.4], "RPBE": [0.96, 1.52, -3.1, -0.3, 1.7], "bonds_at_the_saddle": "C–C 1.92 Å", "log10_prefactor": 13.1}, {"step": "2 CHC* → CCHCHC*", "rev-vdW-DF2": [-0.2, 1.27, -0.8, 1.6, 3.3], "r²SCAN+rVV10": [-0.11, 1.41, -2.3, 0.4, 2.2], "optB88-vdW": [-0.28, 1.22, -0.3, 2.0, 3.6], "RPBE": [-0.21, 1.32, -1.3, 1.1, 2.9], "bonds_at_the_saddle": "C–C 2.02 Å", "log10_prefactor": 12.8}, {"step": "2 H* → H2*, with no saddle by assumption", "times": "4", "values": "as above"}, {"step": "H2* → H2(g)", "times": "4", "values": "as above"}, {"step": "Ru* → Ru(s)", "values": "as above"}]}, "by_thermodynamics": {"about": "Each reactant's most favourable overall reaction by itself or with the film, whatever its rate, among the calculated solids and this network's gases, by rev-vdW-DF2's free energy at 300 °C.", "Ru(C6H6)(chd)": {"reaction": "Ru(C6H6)(chd)(g) → Ru(s) + 17/2 C(s) + 7/2 CH4(g)", "electronic energy, and free energy at 200, 300 and 400 °C with each gas at 1 bar, in eV": {"rev-vdW-DF2": [-5.39, -7.0, -7.3, -7.58], "r²SCAN+rVV10": [-5.57, -7.17, -7.47, -7.75], "optB88-vdW": [-5.54, -7.15, -7.45, -7.73], "RPBE": [-4.44, -6.05, -6.35, -6.63]}, "agreement": "The functionals agree on the sign at 300 °C, where they differ by up to 1.12 eV, or 16% of its mean size."}, "O2": {"reaction": "Ru(s) + O2(g) → RuO2(s)", "electronic energy, and free energy at 200, 300 and 400 °C with each gas at 1 bar, in eV": {"rev-vdW-DF2": [-3.52, -2.56, -2.37, -2.18], "r²SCAN+rVV10": [-3.73, -2.77, -2.58, -2.4], "optB88-vdW": [-3.79, -2.83, -2.64, -2.45], "RPBE": [-2.5, -1.54, -1.35, -1.16]}, "agreement": "The functionals agree on the sign at 300 °C, where they differ by up to 1.29 eV, or 58% of its mean size."}, "H2": "none"}, "decomposition_in_the_gas": {"method": "Single points in Gaussian bases in our DFT code, on PBE0-D3(BJ) structures, for the single steps that a search with the learned potential OrbMol-v2 found likeliest. Saddles have transition-state theory's rates, and bonds that break without one a ceiling, from rejoining at every collision. The rates are for 10 Pa of the vapour in 100 Pa of N2, and are forward ones alone, so less is lost where the products rejoin. Surfaces, chains and routes of several steps aren't counted, and can be far faster. Against 5 measured rates of silanes' and aluminium alkyls' eliminations at high pressure, the rates were off by a mean factor of 18.1 in ωB97M-V, 19.8 in PBE0-D3(BJ) and 86.0 in r²SCAN-D4. As free-energy barriers, in ωB97M-V, 8 differences between them of over 0.2 eV (0.68 on average) were 29% off, and 100% had the right sign. So ωB97M-V missed our pass mark (tenfold, with differences under 50% off and 85% right in sign). No transition metal's rate was checked, nor the slowing at low pressure. These rates aren't in the simulation.", "Ru(C6H6)(chd)": {"fastest_at_400_°C": "Ru(C6H6)(chd) → Ru(chd) + C6H6", "doubts": ["A cyclic diene can pass its hydrogens to the metal and on to another ligand, or lose them as H2, in several steps, which the total lacks.", "Some of these results are doubtful; see the notes after them."], "log10 of a ceiling on the calculated channels' forward rate per second at 200, 300 and 400 °C": {"ωB97M-V": [-14.0, -8.3, -4.3], "PBE0-D3(BJ)": [-14.0, -8.3, -4.3], "r²SCAN-D4": [-15.0, -9.1, -5.0], "ωB97M(2)": [-20.2, -13.4, -8.6], "CCSD(T)": [-17.6, -11.3, -6.8]}, "notes_on_the_results": {"doubts": ["ωB97M-V's energy of Ru(C6H6)(chd) → Ru(chd) + C6H6 is 33 kJ/mol below CCSD(T)'s 338 (both electronic), so the main value is unsure.", "The energy of Ru(C6H6)(chd) → Ru(chd) + C6H6 by ωB97M(2) lies 47 kJ/mol outside the other functionals' 305 to 314 (all electronic). Either side may be wrong."]}}, "O2": {"fastest_at_400_°C": "O2 → 2 O", "log10 of a ceiling on the calculated channels' forward rate per second at 200, 300 and 400 °C": {"ωB97M-V": [-48.3, -38.7, -32.0], "PBE0-D3(BJ)": [-49.1, -39.4, -32.5], "r²SCAN-D4": [-51.4, -41.2, -34.1], "ωB97M(2)": [-47.9, -38.4, -31.7], "CCSD(T)": [-45.8, -36.6, -30.2]}}, "H2": {"fastest_at_400_°C": "H2 → 2 H", "log10 of a ceiling on the calculated channels' forward rate per second at 200, 300 and 400 °C": {"ωB97M-V": [-39.8, -31.6, -25.8], "PBE0-D3(BJ)": [-38.0, -30.1, -24.5], "r²SCAN-D4": [-39.4, -31.3, -25.6], "ωB97M(2)": [-39.8, -31.6, -25.8], "CCSD(T)": [-40.2, -31.9, -26.1]}}}}, "simulated_growth": {"about": "Simulated every 25 °C. Growth is the metal's atoms a nm² in the last cycle, and counts from 0.15. It's unlimited, as in chemical vapour deposition, if it's over 30 or if a dose of the precursor by itself still deposits over a quarter as much after 200 to 1,900 s of it, on the shared steps, which lack any traps or routes that this cycle's add. That deposit may then still be changing, by tenfold or more. What one reactant deposits otherwise is named at about that share, and etching is a net loss of the metal. Such rates assume an endless supply of gas. Self-limited growth needn't be saturated, since the cycle may clear the residues that stop a reactant by itself. A window is where growth is self-limited, the metal's share of the deposit is within 9 at.% of the film's, the precursor doesn't go on depositing with its residues, and no foreign solid is named. One is named only if it's favoured at the end of every dose (in unlimited growth, of the precursor's), among the elements and the incomplete set of compounds, nearly all binary, that were calculated. The face also has to hold over one atom a nm² of each of its foreign elements, even if only in whole ligands, so a solid may be favoured within a window too. Of several, the one that gains most for each of its atoms is named, though another may be more stable. All four functionals put every checked deposition from a halide, a carbonyl or RuO4 too far uphill, by about half of its enthalpy's mean size, so a lack of growth, or etching, may be false even where they agree.", "doubt": "The precursor's carbon has no sink in the model's main runs, so any that stays shuts the face, and limits the growth by assumption. A lack of deposition by the precursor alone, or a window's upper end, is therefore no sign that it's stable. In the other limit, if its carbon can also become graphite with no barrier, which may be too easy, the precursor alone first goes on depositing at 325 °C in rev-vdW-DF2. Only bare C atoms and chains become graphite, so any other fragments can jam the face, and delay that by over 100 K. RuO3 leaves as fast as its vapour pressure in the model allows at 625 to 650 °C in r²SCAN+rVV10. That rate is an upper bound, and the pressure can be several powers of ten off, so any etching, onset or end of growth there is unsure. Growth counts as self-limited at 125 to 200 and 325 to 650 °C in r²SCAN+rVV10, though it's unlimited at a lower temperature. Only thresholds tell the two apart, so it may still rise in step with the dose. Up to 400 °C the film is etched as RuO4 in only some functionals (325 to 400 °C in RPBE), so that may be their error. Near or below the simulated amounts of O*, DFT's layers rebuild the face or react, so their saturation is unsure, and a real face may go on reacting. Whether rev-vdW-DF2 has a window rests on which adsorbates are assumed to crowd each other.", "rev-vdW-DF2": {"outcomes": {"50 to 75 °C": "no growth of Ru", "100 °C": "self-limited growth", "125 to 150 °C": "no growth of Ru", "175 °C": "self-limited growth", "200 to 225 °C": "no growth of Ru", "250 to 600 °C": "self-limited growth", "625 to 650 °C": "etching"}, "°C": [100, 150, 200, 250, 300, 350, 400], "Ru in a cycle": [0.39, 0.07, 0, 1.4, 1.4, 1.7, 1.8], "Ru from the precursor alone, with no sink for its carbon": [0.028, 0.0064, 0, 0, 0, 0, 0], "Ru from the precursor alone, if its residues can form solids, and its carbon graphite, with no barrier": [0.028, 0.0064, 0, 0, 0.039, 2.9, 6.9], "earlier_cycles_that_did_grow_where_the_last_doesn't,_if_ten_or_more": {"50 °C": 12, "75 °C": 38, "125 °C": 43}, "C left in broken ligands by its first dose": [15, 15, 15, 15, 16, 17, 17], "at_75_°C_where_the_cycles_give_no_growth": {"left_on_each_nm2": {"H*": 6.5, "O*": 6.3, "CCHCHC*": 3.7, "CH*": 0.31}, "most_limiting_step": "CHCHCHC* → CHCHC* + CH*, in the dose and purge of H2. Its barrier on the bare face is 0.75 eV. Made ten times faster both ways, it raises the growth a few cycles later from 0.14 to 0.28, the most of 34 tried that pile up no residue. Over the last 20 of 200 more cycles the mean growth is 0.52 with that haste, and 0.14 without."}}, "r²SCAN+rVV10": {"°C": [100, 150, 200, 250, 300, 350, 400], "Ru in a cycle": [0.4, 0.81, 4.5, 0, 0.034, 1.8, 2.0], "Ru from the precursor alone, with no sink for its carbon": [0.99, 0.0065, 0, 0, 0, 0, 0], "Ru from the precursor alone, if its residues can form solids, and its carbon graphite, with no barrier": [1.0, 0.008, 0, 0, 0.01, 0.27, 3.6], "still_changing_in_the_last_cycle": "125 °C", "earlier_cycles_that_did_grow_where_the_last_doesn't,_if_ten_or_more": {"75 °C": 16}, "C left in broken ligands by its first dose": [15, 15, 15, 17, 17, 18, 18], "at_75_°C_where_the_cycles_give_no_growth": {"left_on_each_nm2": {"H*": 12, "O*": 7.4, "CCHCHC*": 4.0, "CH*": 0.22}, "most_limiting_step": "CHCHCHC* → CHCHC* + CH*, in the dose and purge of H2. Its barrier on the bare face is 0.78 eV. Made ten times faster both ways, it raises the growth a few cycles later from 0.069 to 0.16, the most of 31 tried that pile up no residue. Over the last 20 of 200 more cycles the mean growth is 0.38 with that haste, and 0.065 without."}}, "optB88-vdW": {"outcomes": {"50 to 75 °C": "no growth of Ru", "100 to 125 °C": "self-limited growth", "150 to 175 °C": "no growth of Ru", "200 to 575 °C": "self-limited growth", "600 to 650 °C": "etching"}, "°C": [100, 150, 200, 250, 300, 350, 400], "Ru in a cycle": [0.24, 0.067, 0.55, 1.3, 1.3, 1.4, 1.5], "Ru from the precursor alone, with no sink for its carbon": [0.0075, 0, 0, 0, 0, 0, 0], "Ru from the precursor alone, if its residues can form solids, and its carbon graphite, with no barrier": [0.0075, 0, 0, 0.015, 1.1, 2.7, 7.9], "still_changing_in_the_last_cycle": "100 to 125 °C", "C left in broken ligands by its first dose": [15, 15, 15, 15, 15, 15, 15], "at_75_°C_where_the_cycles_give_no_growth": {"left_on_each_nm2": {"O*": 7.0, "H*": 4.2, "CCHCHC*": 2.7, "cyclo[CCCHCHCHCH]*": 0.65}, "most_limiting_step": "CHCHCHC* → CHCHC* + CH*, in the dose and purge of H2. Its barrier on the bare face is 0.79 eV. Made ten times faster both ways, it raises the growth a few cycles later from 0.088 to 0.18, the most of 34 tried that pile up no residue. Over the last 20 of 200 more cycles the mean growth is 0.26 with that haste, and 0.086 without."}}, "RPBE": {"outcomes": {"50 to 275 °C": "no growth of Ru", "300 to 650 °C": "etching"}, "°C": [100, 150, 200, 250, 300, 350, 400], "Ru in a cycle": [0, 0, 0, 0, -0.22, -0.33, -0.61], "Ru from the precursor alone, with no sink for its carbon": [0, 0, 0, 0, 0, 0, 0], "Ru from the precursor alone, if its residues can form solids, and its carbon graphite, with no barrier": [0, 0, 0, 0, 0, 0, 0], "C left in broken ligands by its first dose": [0, 0, 0, 0, 0, 0, 0], "at_275_°C_where_the_cycles_give_no_growth": {"left_on_each_nm2": {"O*": 4.3}}}, "rev-vdW-DF2, if every adsorbate crowds every other": {"50 to 150 °C": "no growth of Ru, with solid RuO2 favoured", "175 to 350 °C": "no growth of Ru, with solid C favoured", "375 to 450 °C": "self-limited growth, with solid C favoured", "475 to 600 °C": "self-limited growth", "625 to 650 °C": "etching"}}, "one_simulated_cycle": {"about": "Cycle 3 of rev-vdW-DF2's simulation at 300 °C, on each nm². Only the largest amounts are given.", "doses": [{"dose": "Ru(C6H6)(chd)", "gases_given_off_less_taken_up": {"H2(g)": 5.4, "Ru(C6H6)(chd)(g)": -1.4, "C6H6(g)": 0.13, "CO(g)": 0.061}, "left_after_its_purge": {"O*": 2.8, "CCHCHCCHC*": 1.5, "CCHCHC*": 1.2, "C*": 0.44, "CCHCHCC*": 0.23}}, {"dose": "O2", "gases_given_off_less_taken_up": {"O2(g)": -22, "CO2(g)": 16, "H2O(g)": 3.7}, "left_after_its_purge": {"O*": 13}}, {"dose": "H2", "gases_given_off_less_taken_up": {"H2(g)": -10, "H2O(g)": 10}, "left_after_its_purge": {"O*": 2.9}}]}, "simulated_window_up_to_400_°C": {"rev-vdW-DF2": "100, 175 and 250 to 400 °C", "r²SCAN+rVV10": "125 to 200 and 325 to 400 °C", "optB88-vdW": "100 to 125 and 200 to 400 °C", "RPBE": "none", "agreement": "The functionals disagree on whether there is one.", "rev-vdW-DF2, if every adsorbate crowds every other": "none", "what the precursor's own deposition leaves of each window if its carbon can also become graphite with no barrier": {"rev-vdW-DF2": "100, 175 and 250 to 300 °C", "r²SCAN+rVV10": "125 to 200 and 325 to 350 °C", "optB88-vdW": "100 to 125 and 200 to 275 °C"}, "caveat": "Within rev-vdW-DF2's window, a long dose of the precursor by itself favours solid C. It might go on decomposing on that solid, which the model can't show, so a real window may end far lower.", "solids_within_a_cycle": "At 300 °C rev-vdW-DF2 favours solid C after Ru(C6H6)(chd), by 0.55 eV an atom; and RuO2 after O2, by 0.68 eV an atom. The model keeps such atoms on top, for another dose to remove, so a real film may be less pure, or that solid."}}